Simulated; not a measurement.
{"formula": "Cu2FeGeS4", "space_group": "I-4", "property": "relaxed structure and formation energy", "method": {"name": "r²SCAN", "program": "dft", "known_error": "On compounds other than oxides and halides in our tests, it missed measured formation enthalpies by 0.06 eV per atom and volumes by 1.6% on average. Its competing phases and elements may have used any of our builds. Put on one zero, their energies agreed within 0.13 meV per atom in nine of ten, but about one magnetic run in fifty ended in another state."}, "notes": ["A learned potential took the relaxation's first steps, and DFT finished it. No distortion of lower symmetry was looked for, except any that an order of spins or orbitals brings, so the crystal may be unstable against one.", "The hull is built from a list of measured and predicted phases of these elements, in the same method. Most of those were relaxed by a learned potential and then loosely by DFT, which in a few left the potential's cell as it was.", "In our tests the cohesive energies of 22 transition metals missed by 0.4 eV per atom on average, and a compound carries its elements' errors in proportion.", "A label such as Cu1 counts that element's sites, in the structure's order.", "The relaxed crystal is itself among the listed phases, one from the Materials Project.", "Its gap is called direct or indirect in the zone of the magnetic cell, which is twice as large as the crystal's primitive cell and folds its bands.", "r²SCAN can choose the wrong magnetic order, or give one to a crystal that really has none."], "caution": "Some of these results are doubtful; see the notes after them.", "values": {"formation_energy_eV_per_atom": -0.47, "energy_above_hull_meV_per_atom": 0, "cohesive_energy_eV_per_atom": 3.99, "band_gap_eV": 0.64, "gap_is_direct": false, "least_direct_gap_eV": 0.68, "density_g_per_cm3": 4.32, "volume_Å3_per_atom": 18.45, "magnetic_order": "antiferromagnetic", "kind_of_order_is_decided_in_this_method": true, "net_moment_μB_per_formula_unit": 0.0, "dimensions_of_bonding": 3, "is_polar": false, "nearest_neighbours_Å": {"Ge–S": 2.26, "Cu–S": 2.29, "Fe–S": 2.31}, "neighbours": {"Cu1": "4 S at 2.29 Å [CuS₄ tetrahedron]", "Cu2": "4 S at 2.30 Å [CuS₄ tetrahedron]", "Fe": "4 S at 2.31 Å [FeS₄ tetrahedron]", "Ge": "4 S at 2.26 Å [GeS₄ tetrahedron]", "S": "1 Ge at 2.26 Å, 2 Cu at 2.29 and 2.30 Å and 1 Fe at 2.31 Å"}, "shortest_distances_of_other_pairs_Å": {"Cu–Fe": 3.72, "Cu–Ge": 3.72, "Cu–Cu": 3.74, "Fe–Ge": 3.74}, "lowest_mixture_of_other_formulas": [{"formula": "CuFeS2", "space_group": "I-42d", "share_of_atoms": 0.5, "formation_energy_eV_per_atom": -0.539, "structure_is_from": "the Materials Project"}, {"formula": "Cu5Ge2S7", "space_group": "C2", "share_of_atoms": 0.35, "formation_energy_eV_per_atom": -0.427, "structure_is_by_analogy": true}, {"formula": "GeS2", "space_group": "P2_1/c", "share_of_atoms": 0.113, "formation_energy_eV_per_atom": -0.402, "structure_is_from": "the Materials Project"}, {"formula": "Ge", "share_of_atoms": 0.037}], "energy_above_that_mixture_meV_per_atom": -5}, "measured": ["Measured on Cu2FeGeS4 (tetragonal, I-42m): density 4.25 g/cm³ (experimental density).", "Measured on Cu2FeGeS4 (tetragonal, I-42m): density 4.26 g/cm³ (X-ray density).", "Measured on FeCu2GeS4 (I-42m): volume 18.63 Å³/atom (diffraction)."], "structure": {"cell": {"a": 5.264, "c": 10.653}, "sites": [["Cu", "2a", 0, 0, 0], ["Cu", "2c", 0, 0.5, 0.25], ["Fe", "2b", 0, 0, 0.5], ["Ge", "2d", 0, 0.5, 0.75], ["S", "8g", 0.2485, 0.2543, 0.6264]], "relaxed_in": "r²SCAN", "before_relaxation": {"source": "a calculated one from the Alexandria database", "space_group": "I-4", "cell": {"a": 5.311, "c": 10.657}, "sites": [["Cu", "2a", 0, 0, 0], ["Cu", "2c", 0, 0.5, 0.25], ["Fe", "2b", 0, 0, 0.5], ["Ge", "2d", 0, 0.5, 0.75], ["S", "8g", 0.2482, 0.2492, 0.6238]]}}, "notes_on_the_results": {"notes": ["Through its 4 S, each Cu shares corners with 4 Cu (Cu–S–Cu 109°), 4 Fe and 4 Ge. Through its 4 S, Fe shares corners with 8 Cu and 4 Ge. Through its 4 S, Ge shares corners with 8 Cu and 4 Fe.", "The formation energy is relative to fcc Cu, ferromagnetic bcc Fe, diamond Ge and orthorhombic S₈.", "Another structure of this formula, a measured one (COD 9012061) in space group I-42m, lies 2 meV per atom below the crystal, which counts as a tie, and has nearly the same volume.", "Without a U, the gap in r²SCAN of a compound with moments on an open d shell can be several times too narrow."]}, "run_times": {"relaxation_and_ground_state": ["The learned potential PET-OMat, first guess at the structure, which DFT may not use (8 atoms): 10 s on 4 vCPUs (AMD EPYC).", "r²SCAN single point, 7 runs: from 7 s (8 atoms, 75 k-points, light settings) to 25 s (8 atoms, 256 k-points, spin-polarised) on 4 vCPUs (AMD EPYC), summing to 1.8 min.", "r²SCAN single point, 3 runs (16 atoms, spin-polarised): from 14 s (64 k-points, light settings) to 41 s (140 k-points) on 16 vCPUs (AMD EPYC), summing to 71 s.", "r²SCAN relaxation (8 atoms, 245 k-points, spin-polarised, 5 steps): 15 s on 16 vCPUs (AMD EPYC).", "r²SCAN single point with band energies, 3 runs (16 atoms, 140 k-points, spin-polarised): from 55 s (bands at 45 k-points) to 1.8 min (bands at 244 k-points) on 16 vCPUs (AMD EPYC), summing to 3.8 min.", "Together these used 91 vCPU-minutes."]}}